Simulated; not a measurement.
{"formula": "InN", "space_group": "F-43m", "property": "point defect", "of": {"defect": "Mn on In's site"}, "method": {"name": "HSE06 supercell at one k-point, with the atoms held where r²SCAN left them after a search in PBEsol, and corrected for its size", "program": "VASP 6.6.1, with our DFT code for the band gap and the permittivities, our DFT code for the step to the valence-band top, and pydefect 0.10.1 for the correction", "known_error": "Twelve levels of V to Ni in five semiconductors, none an oxide or halide, lay 0.2 eV too near the valence band on average and up to 0.75; those tests had no host whose gap r²SCAN closes. Any check of this hybrid's levels against measurement, here or in the notes, used r²SCAN's step from the supercell's highest filled level to the valence-band top. None was repeated with the hybrid's own step, which is used here. That step is calculated in our DFT code, and is taken to be the same in VASP."}, "notes": ["Charges from +4 to 0 were calculated, in a supercell of 54 atoms whose images lie 10.6 Å apart. There, at one mean-value k-point, away from Γ, VASP relaxed 25 defect structures with PBEsol, and then, with r²SCAN, the best at each charge that the defect held. A relaxation stops, often at its first step in the second functional, once it is predicted to gain under 4 meV more in the first or 8 meV in the second, and that gain is counted. One that runs out of steps may have up to 50 meV left. The size correction (after Kumagai and Oba) uses a static permittivity of 12.7, from our DFT code's perturbation theory with r²SCAN. That functional gives this crystal next to no gap, so the permittivity is a rough one, from a coarse k-mesh that avoids the points of high symmetry, and with the response to a field in HSE06.", "Only the nearest neighbours are listed, so longer bonds may be left out."], "caution": "Some of these results are doubtful; see the notes after them.", "values": {"host_band_gap_eV": 0.47, "stable_charges": [2, 1, 0], "further_charges_may_be_stable": true, "transition_levels": [{"charges": "+2/+1", "above_valence_band_eV": null, "below_conduction_band_eV": null}, {"charges": "+1/0", "above_valence_band_eV": null, "below_conduction_band_eV": null}]}, "structure": {"cell": {"a": 4.999}, "sites": [["In", "4a", 0, 0, 0], ["N", "4c", 0.25, 0.25, 0.25]], "relaxed_in": "r²SCAN", "starting_structure": "a calculated one from the Open Quantum Materials Database"}, "ground_state": {"method": "r²SCAN", "program": "our DFT code", "energy_above_hull_meV_per_atom": 13, "magnetic_order": "none"}, "notes_on_the_results": {"notes": ["VASP then ran HSE06 on three of the defect's structures and on the perfect cell, with the atoms held. Those are the states that were stable in r²SCAN or might become so, with any other spin that lay lowest in PBEsol but that neither of the two could hold, and the hybrid hasn't tested any other charge. The valence-band top is the perfect cell's highest level, moved by HSE06's own step from its k-point to the true top, and the gap of 0.5 eV is HSE06's by our DFT code. The step from the perfect cell's highest filled level to the valence-band top is 0.16 eV, by two HSE06 runs in our DFT code on r²SCAN's structures: the perfect supercell at its one k-point, and the crystal's own cell on a k-mesh. Having only one k-point shifts that level, usually downwards through the exact exchange, and counting the step from it cancels that error.", "A carrier that is widely spread in r²SCAN isn't shown to be localised in the hybrid. In so small a cell its exchange with itself and the size correction then make its level too deep, so that isn't settled.", "As the Fermi level rises through the gap, the defect's charge goes from +2 to +1, then 0. (+2/+1) isn't settled, and came out 0.19 eV above the valence-band top and 0.28 eV below the conduction-band bottom. (+1/0) isn't settled: at a charge of 0, a further electron may well be held like the one before it, but this method can't show by how much. It isn't known whether the defect can turn negative.", "Counting from the valence-band top, the study from r²SCAN's energies, in the same gap, has (+2/+1) not settled; (+1/0) not settled. Not all of that study's levels are settled.", "At a charge of +2, with two unpaired electrons and 80% of the atoms' spin on one Mn, it has 4 N at 1.84 Å, where In had 4 N at 2.16 Å. At a charge of +1, with three unpaired electrons and 83% of the atoms' spin on one Mn, it has 4 N at 1.91 Å, where In had 4 N at 2.16 Å.", "In HSE06 some of the charge is in a band at a charge of +4, so that state is left out.", "Where Mn has a partly filled d or f shell, its levels are less sure, since its structures and spins come from semilocal functionals, and a hybrid too can misplace such a shell. That near the valence-band top, and at so high a charge, (+2/+1) may not lie in the gap at all, given the error of the correction for the cell's size.", "At least one of VASP's SCFs in the hybrid diverged. Our script discards such an SCF and tries again, with gentler mixing or else by direct minimisation (ALGO = All), which the inputs here may not show. A retry can fail too, or end in an electronic state that isn't the lowest.", "The remaining notes are on the crystal's structure and ground state.", "The crystal lies 13 meV per atom above another structure of this formula, a measured one (COD 1010169) in space group P6_3mc.", "The ground state's bands, in r²SCAN, touch or overlap only slightly, and that functional can close a real gap."]}, "run_times": {"this_property": ["Our DFT code, r²SCAN single point, 2 runs (2 atoms): 3 s (7×7×7 k-mesh) and 6 s (19×19×19 k-mesh) on 4 vCPUs (AMD EPYC).", "Our DFT code, HSE06 single point (2 atoms, 8×8×8 k-mesh): 4 s on 16 vCPUs (AMD EPYC).", "Our DFT code, HSE06 single point with band energies (2 atoms, 8×8×8 k-mesh, bands at 2 k-points): 9 s on 16 vCPUs (AMD EPYC).", "Our DFT code, r²SCAN single point with band energies (2 atoms, 8×8×8 k-mesh, bands at 4 k-points): 4 s on 4 vCPUs (AMD EPYC).", "Our DFT code, r²SCAN DFPT permittivity and Born charges with their ground state, stopped by an error (2 atoms, 6×6×6 k-mesh): 2 s on 16 vCPUs (AMD EPYC).", "Our DFT code, HSE06 DFPT permittivity and Born charges with their ground state (2 atoms, 6×6×6 k-mesh): 2.7 min on 16 vCPUs (Intel Xeon).", "Our DFT code, r²SCAN DFPT Γ-point phonons with their ground state (2 atoms, 6×6×6 k-mesh): 13 s on 4 vCPUs (AMD EPYC).", "pydefect, finite-size charge corrections, 27 runs: 2 to 3 s each on 4 vCPUs, summing to 59 s.", "Our DFT code, HSE06 single point of the perfect supercell for the step to the valence-band top (54 atoms, 1 k-point): 28 s on 16 vCPUs (Intel Xeon).", "Our DFT code, HSE06 single point with band edges for the step to the valence-band top (2 atoms, 810 k-points): 15 s on 16 vCPUs (Intel Xeon).", "Its runs, timed or not, include those on the perfect crystal, and the semilocal search for the defect's structures."]}}